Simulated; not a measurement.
{"step": "H2* + O* → OH* + H*", "face": "Mo₃Si(110)", "about": "Part of a network of reactions for the thermal atomic layer deposition of Mo3Si on itself. The slab was cut from the crystal at rev-vdW-DF2's lattice (a = 4.891 Å), and is 6.7 Å thick, with its lowest 44% of atoms held and Si outermost. In rev-vdW-DF2 it had the lowest surface energy of 15 endings of 5 low-index faces that aren't polar, each in its smallest cell, at chemical potentials midway between those of the film's equilibria with its two neighbouring solids. In rev-vdW-DF2's tests of this slab with Cl, CO and an adatom, a finer k-mesh than the energies' moved an energy of adsorption by up to 0.008 eV (0.5%), a wider cell (where the site was the same) by 0.005 eV (0.3%), and more held layers by 0.05 eV (3.1%), where the percentages are of those energies' mean size.", "method": "Plane-wave PAW DFT in our DFT code. rev-vdW-DF2 made the structures and vibrations, from starts that learned potentials proposed, and r²SCAN+rVV10, optB88-vdW and RPBE are single points on those structures. optB88-vdW is close kin to rev-vdW-DF2, so their agreement shows little, and RPBE has no dispersion, so it binds large fragments too weakly. A star marks what is adsorbed. Each fragment is alone in its cell on a clean face, where a film that grows is crowded and rough. Energies are electronic, with no zero-point energy unless they say so. The slab is Mo48Si24, with its lowest 32 atoms held, in a cell of 1.35 nm² by 22.5 Å, with a dipole correction. Its k-mesh is 2×2 shifted for structures and 3×3 shifted for energies, which are extrapolated from a Gaussian smearing of 0.2 eV. Each energy had a search for lower electronic states. rev-vdW-DF2's also tested for a magnet, and the other methods have spin only where it found one. Wavenumbers are with the slab held still, so by the reduced mass the stretch of a bond to one of its atoms is too low, by up to about half where that atom is much the lighter. Reactants and products are each at their lowest found, and apart, from runs that aren't among those timed here. For a metal complex that any cycle doses, a whole silane, H2, O2, O3 and N2O, that is only among the forms in which it lands from the gas. Atoms count as bonded within 1.22 times the sum of their covalent radii plus 0.1 Å, and hollows of different stacking aren't told apart.", "search": "The learned potential PET-MAD began 18 scans and 40 guesses with the bonds half made, and refined the lowest, which it also tried at 24 other places. Another learned potential climbed from 32 copies of the lowest tops. DFT tried 1 of the lowest paths, and a lower one may exist. Moves between sites and conformers are taken to be faster than the step. One calculator jumped between all these structures, which is the likely cause of any warning on its trajectory's energy.", "known_errors": ["Against 15 barriers of small molecules on Ru, Rh, Ir and NiAl, derived from measurements (three are those of functionals that match molecular beams, one of them RPBE), the mean absolute error was 0.41 eV (46% of the mean size) in rev-vdW-DF2, 0.50 (55%) in r²SCAN+rVV10, 0.35 (39%) in optB88-vdW and 0.16 (18%) in RPBE. On average rev-vdW-DF2 put the 7 from the gas 0.56 eV (77%) too low, the 5 splittings on the surface 0.29 eV (31%) too low and the 3 recombinations 0.28 eV (22%) too high. In rev-vdW-DF2, 29 differences between them of over 0.2 eV (0.87 on average) were 58% off, and 86% had the right sign. So rev-vdW-DF2 missed our pass mark (0.2 eV and 25%, with differences under 50% off and 85% right in sign). RPBE met it. Trends between faces are barely tested. No measured case had a halogen, a precursor or a large ligand, or was on Mo or a silicide.", "A random 162 steps were searched again on PET-MAD alone, about three times as hard and from another seed. In rev-vdW-DF2 its top was over 0.1 eV lower (about 14% of a typical barrier) in 24, and that much higher in 11. Only 10 of the lower ones were converged saddles that lead to the products, and those were at most 0.5 eV lower.", "As a test of the program alone, VASP made r²SCAN+rVV10 single points on the same structures for 1099 steps of smaller fragments without spin. Its barriers differed from our DFT code's by a mean 0.004 eV (0.6% of their mean size), and by at most 0.03."], "outcome": "The top is a saddle that was converged on DFT's forces, with a negative curvature along its mode. DFT relaxations from its two sides gave the structures before and after it. Those could stop at 0.05 eV/Å, so either may be a shelf and no true minimum.", "top_above_the_reactants_eV": {"rev-vdW-DF2": 0.51, "r²SCAN+rVV10": 0.5, "optB88-vdW": 0.52, "RPBE": 0.49, "range": "0.03 eV, 6% of their mean size (0.02 eV without RPBE)"}, "reaction_energy_eV": {"rev-vdW-DF2": 0.16, "r²SCAN+rVV10": 0.08, "optB88-vdW": 0.2, "RPBE": -0.05, "range": "0.25 eV, 204% of their mean size (0.12 eV without RPBE)", "signs": "differ, but only by RPBE's"}, "rates": {"about": "By transition-state theory, at kT/h over the highest in free energy of the top and the two sides, with no tunnelling, diffusion or count of equivalent paths. Where two fragments meet, a constant is per site, and is to be multiplied by both coverages. The adsorbate's atoms vibrate harmonically on a rigid slab, with imaginary modes and those under 50 cm⁻¹ raised to that, which understates the entropy of what is loosely bound.", "°C": [200, 300, 400], "forward": {"rev-vdW-DF2_zero_point_change_to_the_top_eV": -0.04, "rev-vdW-DF2_prefactor_over_the_top_at_300_°C_per_s": "4.5e+12", "log10_rate_constant_per_s": {"rev-vdW-DF2": [7.7, 8.6, 9.2], "r²SCAN+rVV10": [7.8, 8.6, 9.2], "optB88-vdW": [7.6, 8.5, 9.1], "RPBE": [7.9, 8.7, 9.3], "range": [0.3, 0.2, 0.2], "range_without_RPBE": [0.2, 0.1, 0.1]}}, "backward": {"rev-vdW-DF2_zero_point_change_to_the_top_eV": -0.1, "rev-vdW-DF2_prefactor_over_the_top_at_300_°C_per_s": "1.2e+12", "log10_rate_constant_per_s": {"rev-vdW-DF2": [9.4, 9.9, 10.2], "r²SCAN+rVV10": [8.6, 9.2, 9.6], "optB88-vdW": [9.8, 10.2, 10.5], "RPBE": [7.4, 8.2, 8.8], "range": [2.4, 2.0, 1.7], "range_without_RPBE": [1.2, 1.0, 0.9]}}}, "in_rev-vdW-DF2": {"apart": {"H2*": "H to 1 Mo (×2)", "O*": "O to 2 Mo and 1 Si", "H*": "H to 3 Mo", "OH*": "O to 1 Si"}, "along_the_path": {"before": {"eV_against_the_top_on_the_structures_mesh": -0.41, "parting_H1–H2_Å": 0.85, "forming_H1–O3_Å": 2.74, "bonded": "H to 1 Mo (×2); O to 1 Mo and 1 Si"}, "top": {"eV_against_the_top_on_the_structures_mesh": 0.0, "parting_H1–H2_Å": 0.95, "forming_H1–O3_Å": 1.37, "bonded": "H to 1 Mo (×2); O to 1 Mo and 1 Si"}, "after": {"eV_against_the_top_on_the_structures_mesh": -0.44, "parting_H1–H2_Å": 1.91, "forming_H1–O3_Å": 0.98, "bonded": "H to 1 Mo; O to 1 Mo and 1 Si"}}, "at_the_top": {"bonds_to_the_slab_Å": {"H1–Mo(s)": [2.15], "H2–Mo(s)": [1.88], "O3–Si(s)": [1.7], "O3–Mo(s)": [2.16]}, "own_bonds_Å": {"H1–H2": 0.95}, "bader_charge_e": -1.3, "bader_charges_e": {"H1": 0.34, "H2": -0.31, "O3": -1.33}, "work_function_eV": {"clean": 4.7, "with_it": 4.79}, "d_band_centre_of_the_bonded_atoms_when_clean_eV": -0.28, "largest_move_of_a_slab_atom_Å": 0.18, "wavenumbers_cm-1": "952i 226 311 519 603 945 1045 1505 1778", "structure_Å": "H1 0.00 0.00 1.30; H2 -0.16 -0.94 1.36; O3 0.32 1.32 1.12; Mo(s) -0.15 -1.16 -0.50; Mo(s) -0.90 1.94 -0.54; Si(s) 1.60 1.15 0.01"}}, "run_times": ["a search for a fragment's poses with the learned potential PET-MAD (74 atoms): 199 s on 16 vCPUs (AMD EPYC).", "a search for a step's saddles with the learned potential PET-MAD (75 atoms): 408 s on 16 vCPUs (AMD EPYC).", "rev-vdW-DF2 search for a saddle and its ends in our DFT code, with the learned potential PET-MAD choosing the steps (75 atoms): 494 s on 16 vCPUs (AMD EPYC).", "rev-vdW-DF2 relaxation of a slab in our DFT code (72 atoms): 31 s on 16 vCPUs (AMD EPYC).", "rev-vdW-DF2 single point on a slab in our DFT code, with a search for lower electronic states, 3 runs (72 to 75 atoms): 19 to 387 s each on 16 vCPUs (AMD EPYC).", "r²SCAN+rVV10 single point on a slab in our DFT code, with a search for lower electronic states, 2 runs (72 to 75 atoms): 95 to 203 s each on 16 vCPUs (AMD EPYC).", "optB88-vdW single point on a slab in our DFT code, with a search for lower electronic states, 2 runs (72 to 75 atoms): 30 to 68 s each on 16 vCPUs (AMD EPYC).", "RPBE single point on a slab in our DFT code, with a search for lower electronic states, 2 runs (72 to 75 atoms): 39 to 53 s each on 16 vCPUs (AMD EPYC).", "searches for saddles and their ends with a learned potential, and not DFT (75 atoms): 13 s on one shared H100.", "rev-vdW-DF2 force constants of an adsorbate by finite differences in our DFT code (75 atoms): 307 s on 16 vCPUs (AMD EPYC)."]}